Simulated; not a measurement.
{"series": "AlN with 4 Ca on cation sites and 4 X on cation sites, in a cell of 48 formula units, as a film at +3% strain", "what_changes": "the element X", "about": "These values are gathered from the members' own records, and the series may have further members that aren't given here. A pair of members is compared in the methods that have both. The methods disagree on it if two put it in opposite orders, each by more than any stated margin, and it's otherwise too close to tell if one is within that margin. Signs are counted likewise. A percentage is null where the mean size is within the margin. Agreement between methods doesn't show that they're right.", "quantities": [{"quantity": "the wurtzite phase's gap, in eV", "methods_and_checks": ["DFT, from structures that the learned potential PET-MAD proposed. Each semilocal functional has its own relaxations, and any other method is a single point on those of r²SCAN+rVV10. A film is a bulk cell, strained from its own composition's stress-free wurtzite phase. The gap counts a defect's level. The nearest checks against measurements follow. The HSE06 gap, against AlScN, AlBN, AlYN and ZnMgO films: 12% off on 13 values (mark 10%); the changes are 39% off; 7 of 8 go the right way. This missed our marks."], "members": [{"member": "Ti", "r²SCAN+rVV10": 1.96, "r²SCAN": 1.96, "PBEsol": 1.71, "LDA": 1.68, "HSE06": 2.94}, {"member": "Zr", "r²SCAN+rVV10": 2.59, "r²SCAN": 2.6, "PBEsol": 2.21, "LDA": 2.18, "HSE06": 3.41}, {"member": "Hf", "r²SCAN+rVV10": 2.92, "r²SCAN": 2.94, "PBEsol": 2.5, "LDA": 2.47, "HSE06": 3.73}, {"member": "Si", "r²SCAN+rVV10": 3.33, "r²SCAN": 3.33, "PBEsol": 2.72, "LDA": 2.94, "HSE06": 4.11}], "agreement": {"margin": 0.03, "all methods": {"on_each_member's_sign": {"agree": 4, "disagree": 0}, "on_each_pair's_order": {"agree": 6, "disagree": 0}}, "r²SCAN against r²SCAN+rVV10": {"on_each_member's_sign": {"agree": 4, "disagree": 0}, "on_each_pair's_order": {"agree": 6, "disagree": 0}, "mean_difference": 0.0075, "mean_absolute_difference_as_percent_of_the_mean_size": 0.3, "mean_absolute_difference_in_changes_between_members_as_percent_of_their_mean_size": 1.6}, "PBEsol against r²SCAN+rVV10": {"on_each_member's_sign": {"agree": 4, "disagree": 0}, "on_each_pair's_order": {"agree": 6, "disagree": 0}, "mean_difference": -0.415, "mean_absolute_difference_as_percent_of_the_mean_size": 15.4, "mean_absolute_difference_in_changes_between_members_as_percent_of_their_mean_size": 25.2}, "LDA against r²SCAN+rVV10": {"on_each_member's_sign": {"agree": 4, "disagree": 0}, "on_each_pair's_order": {"agree": 6, "disagree": 0}, "mean_difference": -0.382, "mean_absolute_difference_as_percent_of_the_mean_size": 14.2, "mean_absolute_difference_in_changes_between_members_as_percent_of_their_mean_size": 11.9}, "HSE06 against r²SCAN+rVV10": {"on_each_member's_sign": {"agree": 4, "disagree": 0}, "on_each_pair's_order": {"agree": 6, "disagree": 0}, "mean_difference": 0.848, "mean_absolute_difference_as_percent_of_the_mean_size": 31.4, "mean_absolute_difference_in_changes_between_members_as_percent_of_their_mean_size": 13.7}}}, {"quantity": "the barrier to uniform reversal by the layered hexagonal structure, in meV per formula unit", "methods_and_checks": ["DFT, from structures that the learned potential PET-MAD proposed. Each semilocal functional has its own relaxations, and any other method is a single point on those of r²SCAN+rVV10. A film is a bulk cell, strained from its own composition's stress-free wurtzite phase. A barrier is its top over the starting state, so it leaves out the larger climb from any lower structure on the way. Barriers have no measured values. The nearest checks against measurements follow, for r²SCAN+rVV10. The steepest slope of a uniform reversal's energy against its polarisation, in stress-free cells, against alloy films' coercive fields: 4.0 times as large on 9 values (mark 50%). This missed our marks. In clamped AlScN it's 6 times. Films switch by nuclei and moving walls. That slope's relative changes, against those of coercive fields: the changes are 39% off; 12 of 14 go the right way. This met our marks."], "members": [{"member": "Ti", "r²SCAN+rVV10": 173.3, "r²SCAN": 182.5, "PBEsol": 136.4, "LDA": 130.7, "HSE06": 173.3}, {"member": "Zr", "r²SCAN+rVV10": 181.8, "r²SCAN": 190.0, "PBEsol": 144.5, "LDA": 141.2, "HSE06": 179.5}, {"member": "Hf", "r²SCAN+rVV10": 179.5, "r²SCAN": 187.8, "PBEsol": 143.4, "LDA": 139.9, "HSE06": 181.1}, {"member": "Si", "r²SCAN+rVV10": 253.8, "r²SCAN": 262.5, "PBEsol": 212.4, "LDA": 210.3, "HSE06": 252.5}], "agreement": {"margin": 2.0, "all methods": {"on_each_member's_sign": {"agree": 4, "disagree": 0}, "on_each_pair's_order": {"agree": 5, "disagree": 0, "too_close_to_tell": 1}}, "r²SCAN against r²SCAN+rVV10": {"on_each_member's_sign": {"agree": 4, "disagree": 0}, "on_each_pair's_order": {"agree": 6, "disagree": 0}, "mean_difference": 8.6, "mean_absolute_difference_as_percent_of_the_mean_size": 4.4, "mean_absolute_difference_in_changes_between_members_as_percent_of_their_mean_size": 1.4}, "PBEsol against r²SCAN+rVV10": {"on_each_member's_sign": {"agree": 4, "disagree": 0}, "on_each_pair's_order": {"agree": 5, "disagree": 0, "too_close_to_tell": 1}, "mean_difference": -37.9, "mean_absolute_difference_as_percent_of_the_mean_size": 19.2, "mean_absolute_difference_in_changes_between_members_as_percent_of_their_mean_size": 6.7}, "LDA against r²SCAN+rVV10": {"on_each_member's_sign": {"agree": 4, "disagree": 0}, "on_each_pair's_order": {"agree": 5, "disagree": 0, "too_close_to_tell": 1}, "mean_difference": -41.6, "mean_absolute_difference_as_percent_of_the_mean_size": 21.1, "mean_absolute_difference_in_changes_between_members_as_percent_of_their_mean_size": 5.6}, "HSE06 against r²SCAN+rVV10": {"on_each_member's_sign": {"agree": 4, "disagree": 0}, "on_each_pair's_order": {"agree": 5, "disagree": 0, "too_close_to_tell": 1}, "mean_difference": -0.5, "mean_absolute_difference_as_percent_of_the_mean_size": 0.7, "mean_absolute_difference_in_changes_between_members_as_percent_of_their_mean_size": 5.3}}}, {"quantity": "the barrier on the lowest free path found, in meV per formula unit", "methods_and_checks": ["DFT, from structures that the learned potential PET-MAD proposed. Each semilocal functional has its own relaxations, and any other method is a single point on those of r²SCAN+rVV10. A film is a bulk cell, strained from its own composition's stress-free wurtzite phase. A barrier is its top over the starting state, so it leaves out the larger climb from any lower structure on the way. On a free path the rows of atoms needn't reverse in step, so its barrier depends on the cell's size. The main method is r²SCAN+rVV10. The other methods have only the saddle that is highest in the main one. Barriers have no measured values. The nearest checks against measurements follow, for r²SCAN+rVV10. The steepest slope of a uniform reversal's energy against its polarisation, in stress-free cells, against alloy films' coercive fields: 4.0 times as large on 9 values (mark 50%). This missed our marks. In clamped AlScN it's 6 times. Films switch by nuclei and moving walls. That slope's relative changes, against those of coercive fields: the changes are 39% off; 12 of 14 go the right way. This met our marks."], "members": [{"member": "Ti", "r²SCAN+rVV10": 60.8, "r²SCAN": 58.7, "PBEsol": 57.5, "LDA": 59.3, "HSE06": 58.6}, {"member": "Zr", "r²SCAN+rVV10": 59.2, "r²SCAN": 57.3, "PBEsol": 55.7, "LDA": 57.5, "HSE06": 56.5}, {"member": "Hf", "r²SCAN+rVV10": 60.4, "r²SCAN": 58.5, "PBEsol": 56.8, "LDA": 58.6, "HSE06": 57.8}, {"member": "Si", "r²SCAN+rVV10": 69.0, "r²SCAN": 66.9, "PBEsol": 65.3, "LDA": 67.4, "HSE06": 66.7}], "agreement": {"margin": 2.0, "all methods": {"on_each_member's_sign": {"agree": 4, "disagree": 0}, "on_each_pair's_order": {"agree": 3, "disagree": 0, "too_close_to_tell": 3}}, "r²SCAN against r²SCAN+rVV10": {"on_each_member's_sign": {"agree": 4, "disagree": 0}, "on_each_pair's_order": {"agree": 3, "disagree": 0, "too_close_to_tell": 3}, "mean_difference": -2.0, "mean_absolute_difference_as_percent_of_the_mean_size": 3.2, "mean_absolute_difference_in_changes_between_members_as_percent_of_their_mean_size": 2.7}, "PBEsol against r²SCAN+rVV10": {"on_each_member's_sign": {"agree": 4, "disagree": 0}, "on_each_pair's_order": {"agree": 3, "disagree": 0, "too_close_to_tell": 3}, "mean_difference": -3.53, "mean_absolute_difference_as_percent_of_the_mean_size": 5.7, "mean_absolute_difference_in_changes_between_members_as_percent_of_their_mean_size": 4.4}, "LDA against r²SCAN+rVV10": {"on_each_member's_sign": {"agree": 4, "disagree": 0}, "on_each_pair's_order": {"agree": 3, "disagree": 0, "too_close_to_tell": 3}, "mean_difference": -1.65, "mean_absolute_difference_as_percent_of_the_mean_size": 2.6, "mean_absolute_difference_in_changes_between_members_as_percent_of_their_mean_size": 3.4}, "HSE06 against r²SCAN+rVV10": {"on_each_member's_sign": {"agree": 4, "disagree": 0}, "on_each_pair's_order": {"agree": 3, "disagree": 0, "too_close_to_tell": 3}, "mean_difference": -2.45, "mean_absolute_difference_as_percent_of_the_mean_size": 3.9, "mean_absolute_difference_in_changes_between_members_as_percent_of_their_mean_size": 6.0}}}, {"quantity": "the polarisation that reverses by the layered hexagonal structure, in μC/cm²", "methods_and_checks": ["DFT, from structures that the learned potential PET-MAD proposed. Each semilocal functional has its own relaxations, and any other method is a single point on those of r²SCAN+rVV10. A film is a bulk cell, strained from its own composition's stress-free wurtzite phase. The nearest checks against measurements follow, for r²SCAN+rVV10. The polarisation, against the remanent one of AlScN, AlBN, AlYN, AlGdN, GaScN and ZnMgO films: 7% off on 15 values (mark 10%); the changes are 37% off; 6 of 6 go the right way. This met our marks."], "members": [{"member": "Ti", "r²SCAN+rVV10": 111.3, "r²SCAN": 111.7, "PBEsol": 109.1, "LDA": 109.8}, {"member": "Zr", "r²SCAN+rVV10": 105.5, "r²SCAN": 106.0, "PBEsol": 103.0, "LDA": 103.7}, {"member": "Hf", "r²SCAN+rVV10": 105.8, "r²SCAN": 106.3, "PBEsol": 103.4, "LDA": 104.2}, {"member": "Si", "r²SCAN+rVV10": 118.7, "r²SCAN": 118.8, "PBEsol": 117.0, "LDA": 118.5}], "agreement": {"margin": 0.3, "all methods": {"on_each_member's_sign": {"agree": 4, "disagree": 0}, "on_each_pair's_order": {"agree": 5, "disagree": 0, "too_close_to_tell": 1}}, "r²SCAN against r²SCAN+rVV10": {"on_each_member's_sign": {"agree": 4, "disagree": 0}, "on_each_pair's_order": {"agree": 5, "disagree": 0, "too_close_to_tell": 1}, "mean_difference": 0.375, "mean_absolute_difference_as_percent_of_the_mean_size": 0.3, "mean_absolute_difference_in_changes_between_members_as_percent_of_their_mean_size": 2.9}, "PBEsol against r²SCAN+rVV10": {"on_each_member's_sign": {"agree": 4, "disagree": 0}, "on_each_pair's_order": {"agree": 5, "disagree": 0, "too_close_to_tell": 1}, "mean_difference": -2.2, "mean_absolute_difference_as_percent_of_the_mean_size": 2.0, "mean_absolute_difference_in_changes_between_members_as_percent_of_their_mean_size": 5.8}, "LDA against r²SCAN+rVV10": {"on_each_member's_sign": {"agree": 4, "disagree": 0}, "on_each_pair's_order": {"agree": 5, "disagree": 0, "too_close_to_tell": 1}, "mean_difference": -1.27, "mean_absolute_difference_as_percent_of_the_mean_size": 1.2, "mean_absolute_difference_in_changes_between_members_as_percent_of_their_mean_size": 10.9}}}]}